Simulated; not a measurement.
{"formula": "PtS2", "space_group": "P-3m1", "property": "Raman spectrum", "method": {"name": "harmonic modes at Γ, from force constants by displacements in r²SCAN+rVV10, and Born charges and Raman tensors by perturbation theory in r²SCAN, with Placzek's formula for a powder's areas at 532 nm and 300 K, off resonance", "program": "The DFT code, with our own scripts for the modes, their symmetries and their areas", "known_error": "In our tests on 40 insulators, half of 110 measured Raman lines were met within 1.4%, and nine in ten within 7%; the line of largest area was the one that is measured strongest in 8 of 10 crystals (whose spectra we took from memory), and no efficiency was set against a measured one."}, "notes": ["Strongest means of largest area. Widths aren't calculated, and a narrow line may stand taller.", "The values leave out spin–orbit coupling."], "caution": "Some of these results are doubtful; see the notes after them.", "structure": {"cell": {"a": 3.552, "c": 5.127}, "sites": [["Pt", "1a", 0, 0, 0], ["S", "2d", "1/3", "2/3", 0.2391]], "relaxed_in": "r²SCAN+rVV10", "starting_structure": "a measured one from the Crystallography Open Database"}, "values": {"lines_allowed_by_symmetry": 2, "strongest_line_cm-1": 305, "strongest_line_percent_of_area": 63, "strongest_line_efficiency_1e-9_per_cm_per_sr": 93000, "total_efficiency_1e-9_per_cm_per_sr": 150000, "lines": [{"frequency_cm-1": 305, "symmetry": "Eg", "area_percent_of_strongest": 100, "kinetic_energy_and_motion": "S 100%"}, {"frequency_cm-1": 344, "symmetry": "A1g", "area_percent_of_strongest": 59, "kinetic_energy_and_motion": "S 100%"}], "optical_modes_by_where_symmetry_allows_them": {"Raman": "A1g + Eg", "infrared": "A2u + Eu"}, "mean_electronic_permittivity": 14.92}, "ground_state": {"method": "r²SCAN+rVV10", "program": "dft", "energy_above_hull_meV_per_atom": 0, "magnetic_order": "none"}, "notes_on_the_results": {"notes": ["With a least direct gap of only 1.03 eV in r²SCAN+rVV10, the Raman strengths are rough, and in our test a gap of 1.2 eV gave ZnO the wrong strongest line. They grow fast as a gap narrows, so any error in the gap shows in them, and a laser of 2.33 eV that is near the real gap, or above it, gives other strengths, by resonance.", "A separate calculation of its harmonic spectrum, by frozen waves, found no imaginary mode at its own wavevectors.", "The remaining notes are on the crystal's structure and ground state.", "At its size, the gap in r²SCAN+rVV10 is typically 20 to 40% too narrow, by our tests, and can be under half the real one."]}, "run_times": {"this_property": ["r²SCAN+rVV10 finite-difference Γ-point phonons with their ground state (3 atoms, 450 k-points): 14 s on 16 vCPUs (Intel Xeon).", "r²SCAN DFPT permittivity and Born charges with their ground state (3 atoms, 450 k-points, 576-point k-mesh for the field's response in a reduced basis): 3.8 min on 4 vCPUs (Intel Xeon).", "r²SCAN DFPT Raman tensors and χ⁽²⁾ with their ground state (3 atoms, 245 k-points, 1,152-point k-mesh for the field's response in a reduced basis): 4.5 min on 16 vCPUs (Intel Xeon).", "Together these used 91 vCPU-minutes."]}}